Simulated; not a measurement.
{"material": "A free film of monoclinic (P2₁/c) Hf0.5Zr0.5O2 with (-111) faces, 4 layers of cations thick, at its crystal's own lattice, bare", "series": ["A free film of monoclinic (P2₁/c) Hf0.5Zr0.5O2 with (-111) faces, at its crystal's own lattice, bare. What changes is the thickness.", "A free film of a compound in the phase monoclinic (P2₁/c) with (-111) faces, 4 layers of cations thick, at its crystal's own lattice, bare. What changes is the compound.", "A free film of Hf0.5Zr0.5O2 with faces that come from the fluorite cube's {111}, 4 layers of cations thick, at its crystal's own lattice, bare. What changes is the phase and its face."], "method": "Plane-wave PAW DFT in VASP 6.6.1, with static nuclei and a 600 eV cutoff, on a neutral periodic film of Zr8Hf8O32 with 14 Å of vacuum and a dipole correction. It was cut from the crystal's r²SCAN+rVV10 structure (indexed on a cell of 5.107, 5.209 and 5.268 Å at 90.0°, 99.2° and 90.0°), with a face of 6.726 × 7.295 Å at 63.6°. Hf and Zr fill alternate planes, which cross the film. Energies are on a 1×2 k-mesh that is shifted off Γ. Levels are on a 2×2 one with Γ, which can miss a band's edge, and so are HSE06's energies, as differences from r²SCAN+rVV10's. One-shot HSE06 is HSE06's energy and levels on r²SCAN+rVV10's orbitals, without self-consistency. There is no vibrational energy, substrate or electrode. The learned potential PET-MAD, with an electrostatic term of ours, relaxed 512 arrangements of a face on 1 cut between the layers of cations, with the inside held, and then 10 whole films. It also relaxed 3 starts made from the forms that like films take at another thickness or strain, in a smaller cell or in a like compound, or from its own with Hf and Zr exchanged. With steps from PET-MAD, r²SCAN+rVV10 relaxed 1 structure. No larger cell was searched, and no other phase unless this film or a like one fell into it. Every atom was free, with no symmetry. The other functionals' values are single points on that structure and on its crystal's. Quantum ESPRESSO's are from its version 7.5, on PseudoDojo's norm-conserving files at 90 Ry. By our own marks, a film keeps its phase if at most a twentieth of its middle layers' bonds break, as few are new, and as vectors they lie within 0.42 Å of the crystal's on average. A bond that moves by over 1.2 Å counts as broken.", "known_errors": ["r²SCAN+rVV10's bare surface energies, as means over Wulff shapes, against 17 measured on oxides, nearly all by calorimetry on powders: 28% off on average (our mark is 25%), and 7 are too large in size; the changes between them are 79% off (mark 50%), and 37 of 49 go the right way. This missed our marks. The measurements disagree too: monoclinic ZrO2 has 3.45 J/m² by its heat of solution (Radha et al., 2009), and 1.93 by that of adsorbing water (Drazin and Castro, 2015).", "r²SCAN+rVV10's shifts of the outer atoms, against 18 from diffraction on TiO2, Al2O3, MgO and ZnO: 64% off on average (our mark is 40%), and 12 are too large in size; 16 of 18 have the right sign. This missed our marks.", "The crystals' ionisation energies in HSE06, one-shot or self-consistent, against 9 from photoemission on oxides and GaN: 7% off on average (our mark is 10%), and 3 are too large in size; the changes between them are 71% off (mark 50%), and 24 of 27 go the right way. This missed our marks.", "A search with twice the effort, from another seed, found a lower form, by over 0.02 J/m², in 0 of 40 bare films that keep their phase. The largest gain was 0.00 J/m², or 0% of their mean surface energy.", "The records give the forms so found, but a film with no such start may have missed as much.", "In PBEsol, Quantum ESPRESSO's energies for each area differ from VASP's by 1.1% on average, in 82 of our bare films.", "On average over the 306 of our bare Hf0.5Zr0.5O2 films that had both, one-shot HSE06 differs from self-consistent HSE06 by 0.2% in the energy for each area, +0.05 eV (+0.6%) in the ionisation energy and +0.13 eV (+2.4%) in the gap."], "thickness_at_the_crystal's_density_nm": 1.26, "r²SCAN+rVV10_phase": "Of the 78 bonds that its middle has as cut, it has broken 0, and it has made 0 new. As vectors they lie 0.08 Å from the crystal's. The coordination there is 6.8. So it keeps its phase.", "energies": {"about": "The film's energy over that of its crystal, for the area of its two faces, so it's their mean.", "surface_energy_J_per_m2": {"r²SCAN+rVV10": 1.427, "r²SCAN": 1.195, "PBEsol": 1.126, "LDA": 1.342, "one-shot HSE06": 1.083, "HSE06": 1.08, "PBEsol in Quantum ESPRESSO": 1.139, "spread_as_percent_of_the_main_value": 24}, "the_compound's_usual_phase": "monoclinic (P2₁/c)", "the_film's_energy_over_that_phase's_crystal_meV_per_cation": {"r²SCAN+rVV10": 489.3, "r²SCAN": 410.1, "PBEsol": 386.3, "LDA": 460.3, "one-shot HSE06": 371.5, "HSE06": 370.6}}, "r²SCAN+rVV10_stress": {"about": "The film's stress beyond its crystal's, as the mean of its two faces. It's positive where a face would shrink, and x is along the cell's first axis.", "surface_stress_N_per_m": {"xx": 3.79, "yy": 2.3, "xy": 0.12}}, "levels_eV": {"the_top's_vacuum_over_the_bottom's": {"r²SCAN+rVV10": 0.0, "r²SCAN": 0.0, "PBEsol": 0.01, "LDA": 0.01, "HSE06": 0.01}, "about_the_edges": "Against the vacuum beside each face. The film's own edges are its last filled and first empty levels, wherever in the film they lie. The crystal's edges are those of the bulk, placed by the mean potential at the middle layers' cations, so they leave out surface states and confinement.", "the_film's_own_edges": {"r²SCAN+rVV10": {"top": {"ionisation_energy": 6.84, "electron_affinity": 2.8}, "bottom": {"ionisation_energy": 6.83, "electron_affinity": 2.79}, "gap": 4.04}, "one-shot HSE06": {"top": {"ionisation_energy": 7.59, "electron_affinity": 2.35}, "bottom": {"ionisation_energy": 7.59, "electron_affinity": 2.34}, "gap": 5.24}, "HSE06": {"top": {"ionisation_energy": 7.53, "electron_affinity": 2.41}, "bottom": {"ionisation_energy": 7.53, "electron_affinity": 2.4}, "gap": 5.13}}, "the_crystal's_edges": {"r²SCAN+rVV10": {"top": {"ionisation_energy": 7.21, "electron_affinity": 2.94}, "bottom": {"ionisation_energy": 7.21, "electron_affinity": 2.94}, "gap": 4.27}, "one-shot HSE06": {"top": {"ionisation_energy": 7.94, "electron_affinity": 2.5}, "bottom": {"ionisation_energy": 7.94, "electron_affinity": 2.49}, "gap": 5.44}, "HSE06": {"top": {"ionisation_energy": 7.91, "electron_affinity": 2.56}, "bottom": {"ionisation_energy": 7.9, "electron_affinity": 2.55}, "gap": 5.35}}}, "r²SCAN+rVV10_structure": {"about": "Coordinations are Hoppe's effective ones, with their weighted bond lengths. An anion's charge is Bader's, with its hydrogens'. A face's anions are those down to 1.2 Å under its outer layer of cations.", "space_group_within_0.05_A": "P1", "its_cut_leaves_two_like_faces": true, "the_crystal": {"coordination": 6.7, "bond_A": 2.134, "bader_charge_e": 2.67, "anions": ["4 O on 3 cations at 2.09 Å, -1.31 e", "4 O on 4 cations at 2.20 Å, -1.36 e"]}, "layers_of_cations_from_the_top": {"coordination": [5.8, 6.8, 6.8, 5.8], "bond_A": [2.114, 2.134, 2.133, 2.115], "bader_charge_e": [2.63, 2.67, 2.67, 2.63]}, "spacings_between_them_A": [3.167, 3.154, 3.163], "their_changes_from_the_crystal's_percent": [0.6, 0.2, 0.5], "each_face's_anions_and_any_foreign_ones_inside": {"top": ["1 O on 2 cations at 1.97 Å, -1.21 e", "4 O on 3 cations at 2.14 Å, -1.33 e", "2 O on 4 cations at 2.19 Å, -1.36 e"], "bottom": ["1 O on 2 cations at 1.98 Å, -1.21 e", "4 O on 3 cations at 2.14 Å, -1.33 e", "2 O on 4 cations at 2.19 Å, -1.36 e"]}, "cell_A": [[6.726, 0.0, 0.0], [3.239, 6.537, 0.0], [0.0, 0.0, 25.9]], "fractional_positions": {"O": "0.0803 0.5848 0.7305; 0.4629 0.7172 0.7139; 0.9889 0.2330 0.7097; 0.6986 0.8934 0.6939; 0.4309 0.2577 0.6864; 0.1024 0.9050 0.6554; 0.6584 0.4289 0.6474; 0.0108 0.5534 0.6340; 0.3974 0.9712 0.6098; 0.7593 0.0832 0.5951; 0.3101 0.6092 0.5863; 0.0007 0.2535 0.5678; 0.7230 0.6318 0.5519; 0.4037 0.2788 0.5353; 0.9627 0.8048 0.5274; 0.3248 0.9205 0.5130; 0.7000 0.3312 0.4864; 0.0652 0.4529 0.4729; 0.6176 0.9806 0.4642; 0.3075 0.6231 0.4470; 0.0292 0.0009 0.4306; 0.7110 0.6502 0.4133; 0.2688 0.1737 0.4051; 0.6252 0.2840 0.3899; 0.0164 0.6936 0.3654; 0.3692 0.8269 0.3523; 0.9210 0.3530 0.3447; 0.6028 0.9938 0.3155; 0.3349 0.3549 0.3029; 0.0271 0.0274 0.2907; 0.5676 0.5366 0.2867; 0.9430 0.6661 0.2695", "Hf": "0.8249 0.5709 0.6955; 0.7802 0.1244 0.6743; 0.1224 0.9412 0.5738; 0.0777 0.4944 0.5573; 0.4229 0.3146 0.4529; 0.3858 0.8600 0.4345; 0.7338 0.6803 0.3254; 0.6864 0.2388 0.3144", "Zr": "0.3409 0.0160 0.6861; 0.2878 0.5749 0.6761; 0.6384 0.3985 0.5651; 0.6019 0.9424 0.5467; 0.9485 0.7632 0.4420; 0.9035 0.3158 0.4264; 0.2456 0.1311 0.3248; 0.1974 0.6813 0.3027"}}, "run_times": ["a search of the faces with the learned potential PET-MAD, 2 runs (48 atoms): 235 to 564 s each on 16 vCPUs (Intel Xeon).", "relaxations with the learned potential PET-MAD (48 atoms): 38 s on 8 vCPUs (Intel Xeon).", "a film's PBEsol single point in Quantum ESPRESSO (48 atoms): 546 s on 16 vCPUs (AMD EPYC).", "a crystal's PBEsol single point in Quantum ESPRESSO (12 atoms): 47 s on 8 vCPUs (AMD EPYC)."]}